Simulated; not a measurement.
{"formula": "Ti3Ag", "space_group": "P4/nmm", "property": "Bader charges", "method": {"name": "r²SCAN, with Bader's analysis of the density", "program": "our DFT code", "known_error": "In our tests on over 100 crystals, our DFT code's and VASP's mean charges of an element differed by 0.01 e in the median, and by about 0.3 e at most, in perchlorates, where our DFT code's match a calculation with all the electrons."}, "notes": ["Sites are numbered by element in the order of the structure's list, and are given only where an element's atoms differ by 0.05 e or more.", "A Bader charge is not an oxidation state: in a salt it's usually smaller, and in an alloy it also counts how the atoms share the space.", "Our own script averages the atoms' charges, and gives any maximum of the density on a bond between two like atoms of a non-metal or metalloid to those atoms.", "Electrons between the atoms, as in an electride, count as an atom's unless the density has a maximum there."], "caution": "The crystal's structure or ground state is in some doubt; see the notes after the results.", "structure": {"origin_choice": 2, "cell": {"a": 2.894, "c": 16.466}, "sites": [["Ti", "2c", 0.25, 0.25, 0.063], ["Ti", "2c", 0.25, 0.25, 0.3096], ["Ti", "2c", 0.25, 0.25, 0.8103], ["Ag", "2c", 0.25, 0.25, 0.5633]], "relaxed_in": "r²SCAN", "starting_structure": "a calculated one from the Alexandria database"}, "values": {"mean_charges_e": {"Ti": 0.17, "Ag": -0.5}, "charges_of_unlike_sites_e": {"Ti1": -0.03, "Ti2": 0.27, "Ti3": 0.28}, "mean_basin_volumes_Å3": {"Ti": 16.4, "Ag": 19.6}}, "ground_state": {"method": "r²SCAN", "program": "our DFT code", "energy_above_hull_meV_per_atom": 59, "magnetic_order": "none"}, "notes_on_the_results": {"notes": ["The remaining notes are on the crystal's structure and ground state.", "Learned potentials relaxed some other structures of this formula and put them higher, and DFT didn't calculate them, so one may still be lower."]}, "run_times": {"this_property": ["Our DFT code, r²SCAN single point with Bader charges (8 atoms, 676 k-points): 33 s on 4 vCPUs (AMD EPYC)."]}}